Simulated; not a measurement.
{"formula": "AlN", "space_group": "P6_3mc", "property": "point defect", "of": {"defect": "O on N's site"}, "method": {"name": "HSE06 supercell at one k-point, with the atoms relaxed from where r²SCAN left them after a search in PBEsol, and corrected for its size, with r²SCAN's changes of energy in a larger supercell of 156 atoms", "program": "VASP 6.6.1, with our DFT code for the band gap and the permittivities, and pydefect 0.10.1 for the correction", "known_error": "Twenty donors' levels were 0.13 eV from measured ones on average, but the eight deeper than 0.1 eV were 0.3 off and the worst 1.2; those tests had no larger supercell and no relaxation in the hybrid."}, "notes": ["Charges from +1 to −3 were calculated, in a supercell of 64 atoms whose images lie 9.6 Å apart. There, at one mean-value k-point, away from Γ, VASP relaxed 22 defect structures with PBEsol, and then, with r²SCAN, the best at each charge that the defect held. A relaxation stops, often at its first step in the second functional, once it is predicted to gain under 4 meV more in the first or 8 meV in the second, and that gain is counted. One that runs out of steps may have up to 50 meV left. The size correction (after Kumagai and Oba) uses a static permittivity of 7.7 to 9.1 by axis.", "Only the nearest neighbours are listed, so longer bonds may be left out.", "The remaining notes are on the crystal's structure and ground state.", "The gap in r²SCAN is typically 20 to 30% too narrow, by our tests."], "caution": "Some of these results are doubtful; see the notes after them.", "structure": {"cell": {"a": 3.107, "c": 4.979}, "sites": [["Al", "2b", "1/3", "2/3", 0], ["N", "2b", "1/3", "2/3", 0.3816]], "relaxed_in": "r²SCAN", "starting_structure": "a measured one from the Crystallography Open Database"}, "values": {"host_band_gap_eV": 5.6, "stable_charges": null, "transition_levels": [{"charges": "+1/-1", "above_valence_band_eV": null, "below_conduction_band_eV": null}]}, "ground_state": {"method": "r²SCAN", "program": "our DFT code", "energy_above_hull_meV_per_atom": 0, "magnetic_order": "none"}, "notes_on_the_results": {"notes": ["VASP then relaxed the perfect cell and five of the defect's structures in HSE06, on the same lattice. The perfect cell's atoms hardly moved. The valence-band top is the perfect cell's highest level, moved by r²SCAN's step from its k-point to the true top, and the gap of 5.6 eV is HSE06's by our DFT code.", "With r²SCAN, VASP also relaxed the states that are stable or nearly so in a larger supercell, of 156 atoms whose images lie 12.3 Å apart, and corrected them likewise. That changed their energies by +0.01 eV at +1 and +0.05 eV at −1. HSE06 wasn't run in that cell, and its energies at those charges are given the same changes.", "As the Fermi level rises through the gap, the defect's charge seems to go from +1 to −1. (+1/−1) isn't settled: at a charge of 0, the search for a trapped electron found only one that has at most a quarter of its orbital on any one atom, and whose depth this method can't give. Such a carrier can still be a small polaron that one atom shares with its neighbours. By r²SCAN or r²SCAN+rVV10, with the self-interaction taken out, most that we examined had over two thirds of their orbital on seven atoms. Whatever that state's energy, the charges +1 and −1 cross 5.16 eV above the valence-band top and 0.44 eV below the conduction-band bottom, so the donor level is at least that deep. The charge of −1 may not be stable at all, since the state at a charge of 0 may lie lower.", "Counting from the valence-band top, the study from r²SCAN's energies, in the same gap, has (+1/−1) unsettled at 5.28 eV.", "At a charge of +1, it has 4 Al at 1.95 Å, where N had 4 Al at 1.89 Å. At a charge of −1, it has 3 Al at 1.75 to 1.84 Å, where N had 4 Al at 1.89 Å, and lies 0.9 Å off the site.", "The defect's own relaxation in HSE06 gained 0.00 eV at +1, 0.00 eV at −1, 0.00 eV at −2 and 0.01 eV at −3.", "These further numbers aren't settled. A state at a charge of 0 isn't counted, since a carrier is held only weakly or loosely, and a distortion that wasn't calculated might trap it. If it is counted, then by HSE06's own states, at +1, 0, −1, −2 and −3, the metastable (+1/0) lies 0.27 eV below the conduction-band bottom, and the uncounted state at a charge of 0 misses being stable by 0.17 eV.", "HSE06 often makes so wide a gap too narrow, by a few tenths of an eV or, in the widest, by over 2 eV, so levels may lie further from one edge or both than is given, and one just inside the true gap may be missed.", "The remaining notes are on the crystal's structure and ground state.", "Only estimates put some other structures of this formula higher, so one may still be lower. They rest partly on a stored DFT result in our DFT code's r²SCAN, and partly on structures that a learned potential relaxed, and DFT didn't."]}, "run_times": {"this_property": ["Our DFT code, r²SCAN single point (4 atoms, 320 k-points): 4 s on 4 vCPUs (AMD EPYC).", "Our DFT code, HSE06 single point (4 atoms, 144 k-points): 3 s on 16 vCPUs (AMD EPYC).", "Our DFT code, r²SCAN single point with band energies (4 atoms, 600 k-points, bands at 4 k-points): 4 s on 4 vCPUs (AMD EPYC).", "Our DFT code, r²SCAN DFPT Γ-point phonons, permittivity and Born charges with their ground state (4 atoms, 320 k-points, 320-point k-mesh for the density and further k-points of its own for the field's response): 8 s on 4 vCPUs (Intel Xeon).", "pydefect, finite-size charge corrections, 33 runs: 2 to 3 s each on 4 vCPUs, summing to 67 s.", "Its runs, timed or not, include those on the perfect crystal, and the semilocal search for the defect's structures."]}}